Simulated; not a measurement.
{"property": "hyperfine couplings of a paramagnetic defect, as ESR and ENDOR would see them", "host": "rutile GeO₂", "formula": "GeO2", "defect": "a vacancy of Ge next to an interstitial H", "symbol": "v_Ge–H_i", "charge": -2, "spin_S": "1/2", "method": "Every coupling is calculated by DFT, and not measured, in the plane-wave PAW program VASP 6.6.1 (a patched build), with the tensors as in Szász, Hornos, Marsman and Gali (Phys. Rev. B 88, 075202). Each is under its method's name: the screened hybrid HSE06; DD-PBE0, an unscreened hybrid with a share of 1/ε∞ = 0.249 of exact exchange (with ε∞ from r²SCAN in our DFT code); the meta-GGA r²SCAN; or the GGA PBEsol. With less exact exchange a trapped carrier tends to spread further. The cell has 144 sites, on r²SCAN's lattice from our DFT code, with the Γ point alone, a cutoff of 400 eV and the PAW files Ge_d_GW, H and O. The starting structure and the spin came from an earlier search over sites, shapes and spins, in r²SCAN and HSE06 in our DFT code. HSE06 relaxed it at that spin, aiming at forces under 0.05 eV/Å. Each method was then made self-consistent at that one structure and spin, from HSE06's orbitals. The contact term includes VASP's perturbative term for the core's polarisation at O, which VASP finds with a GGA's potential in every method. It leaves out the frozen core's polarisation at Ge. The calculation is scalar-relativistic, with no spin–orbit coupling, and so has no g shift and no orbital term. It has no vibrations either. Nuclear spins, moments and abundances are from EasySpin's table, after Stone (IAEA INDC(NDS)-0658 and 0650).", "lab_check": "For nuclei other than transition-metal guests' own, the method passed its check against 73 measured couplings of 45 centres: HSE06's median error in a coupling's size was 7%, with 65 within 30%. DD-PBE0's was 7%, r²SCAN's 10% and PBEsol's 19%. HSE06's median error in 16 measured quadrupole couplings' sizes was 8%, and 58 of 71 centres had the point group of their source's model. Signs weren't checked, and many of the measured values were read from abstracts or from others' tables. Another 8 measured centres have no finished calculation.", "known_error": "In tests in HSE06 on a few centres, the largest coupling of the atom with the most spin changed by up to 7% in a cell twice as large (5 centres, in SiC, AlN, Si₃N₄ and HfO₂), by up to 3% with a higher cutoff and finer grids (9 centres), and by under 1% when relaxed further (10). In the first two of those tests, weaker couplings changed by up to 11% and 6%. All of those were at the Γ point. For five more centres in smaller cells of InGaZnO₄, In₂O₃ and ZnO, three of them at a mean-value point, the higher cutoff and finer grids changed none by over 4%. In narrower gaps the spin reaches further, and the errors are larger: for Se⁺ in Si, in PBEsol, 512 sites on a mesh changed the nearest Si's coupling by about 20%, and a weaker one by over a factor of two. Each PAW file was tested on a few small radicals or free ions, against all-electron X2C in PySCF in the same functional, with the coupling's operator by our own code. Each isotope below has VASP's error in a for the worst test with s-like spin, and for the worst with pure p or d spin, whose a comes from polarisation alone, where there was such a test. Those errors are percentages of the all-electron HSE06 value, and a positive one lies on the side away from zero. With p or d spin, much of r²SCAN's and PBEsol's difference from HSE06 in a is this error in the core's treatment, so b and the atoms' spins compare the functionals more fairly. The field gradients weren't tested in that way. Quadrupole couplings of B, Zn, Ga, Ge and In may be somewhat off. Searching 61 defects again, with three times the random moves, found a lower state at 7 of their 183 stable charges (4%).", "definitions": "Couplings are for H = S·A·I, with the state's whole spin S, and include the sign of the isotope's magnetic moment. The isotropic part a is the contact term. The axial part b is half of the dipolar principal value of largest size, so an axial tensor has a + 2b along its axis and a − b across it. At g = 2, 28.0 MHz splits a line by 1 mT. Vzz is the electric field gradient's principal value of largest size, and η is |Vxx − Vyy|/|Vzz|. In the methods other than HSE06, b and Vzz are from the principal values whose axes lie nearest to HSE06's. An atom's spin is the net spin, in electrons, of all the space that is nearer to it than to any other atom, so a vacancy's is shared among its neighbours. The parts by angular momentum are those within its PAW sphere, which misses much of a diffuse orbital and can take in some of a neighbour's. Places are in Å from the defect's middle. They and the axes are in the Cartesian frame of the primitive cell below. A small v is a vacancy.", "structure_in_HSE06": {"in_words": "One H lies between the sites, with 1 O at 0.98 Å. A 6-fold site of Ge is empty, 1.02 Å from the H.", "atoms_as_element_x_y_z_spin": ["H 0.30 0.29 0.29 0.00", "O 0.59 0.60 1.18 0.00", "O -1.19 -1.19 -1.78 0.89", "O 0.61 0.63 -1.78 0.00", "O -1.21 -1.19 1.23 0.00", "O -1.71 1.12 -0.30 0.02", "O 1.11 -1.70 -0.29 0.02", "Ge -0.36 -0.35 2.50 0.00", "Ge 1.92 1.93 1.14 0.00"]}, "spin_on_all_atoms_by_element": {"HSE06": {"Ge": -0.02, "H": 0.0, "O": 1.02}, "DD-PBE0": {"Ge": -0.02, "H": 0.0, "O": 1.02}, "r²SCAN": {"Ge": -0.03, "H": 0.0, "O": 1.02}, "PBEsol": {"Ge": -0.02, "H": 0.0, "O": 1.02}}, "isotopes": {"¹H": {"I": "1/2", "γ/2π_MHz/T": 42.577, "natural_abundance_percent": 99.9885, "tests_on_radicals": {"with s-like spin": {"all_electron_a_in_HSE06_MHz": 1440, "VASP's_error_percent": {"HSE06": 0, "r²SCAN": 1, "PBEsol": 0}}}}, "¹⁷O": {"I": "5/2", "γ/2π_MHz/T": -5.774, "Q_barn": -0.0256, "natural_abundance_percent": 0.038, "tests_on_radicals": {"with s-like spin": {"all_electron_a_in_HSE06_MHz": -275, "VASP's_error_percent": {"HSE06": 3, "r²SCAN": 15, "PBEsol": 6}}, "with pure p spin": {"all_electron_a_in_HSE06_MHz": -58.8, "VASP's_error_percent": {"HSE06": 5, "r²SCAN": 69, "PBEsol": 19}}, "VASP's_error_in_b_in_HSE06_percent": 2}}, "⁷³Ge": {"I": "9/2", "γ/2π_MHz/T": -1.49, "Q_barn": -0.19, "natural_abundance_percent": 7.73, "tests_on_radicals": {"with s-like spin": {"all_electron_a_in_HSE06_MHz": -209, "VASP's_error_percent": {"HSE06": -3, "r²SCAN": -4, "PBEsol": 0}}, "with pure p spin": {"all_electron_a_in_HSE06_MHz": -60.2, "VASP's_error_percent": {"HSE06": -12, "r²SCAN": -18, "PBEsol": 1}}, "VASP's_error_in_b_in_HSE06_percent": -1}}}, "about_the_shells": "No symmetry was imposed on the runs. The approximate point group has those of the crystal's operations that keep the nearby atoms within 0.07 Å (0.2 Å in a flexible network, if its bonds match), and the main spins and their couplings within 15%, in HSE06 or on a mesh if one was run. Spins and tensors are averaged over it, since the supercell and its k-point often have less symmetry than the defect. Where they split like nuclei by more than that, the group found is too low. A shell is the nuclei of one element that lie about as far from the defect's middle and whose principal values match within about 5% of the largest, by symmetry or by chance. Its values are their mean, and its place, neighbours and axis are those of one of them. Only the defect's own atoms, those with the most spin and the most strongly coupled are given, and none that lies nearly as close to the defect's image in the next cell. The values are for one frozen structure, whose spin can be gathered on fewer atoms than ESR finds. A real centre that hops or tunnels between like distortions shows their average, and one on another of the host's sites may differ.", "approximate_point_group": "Cs", "shells": [{"nucleus": "¹H", "count": 1, "role": "the defect's own", "place_Å": "0.30 0.29 0.29", "from_the_nearest_atom_with_the_most_spin_Å": 2.95, "neighbours": "1 O at 0.98 Å", "spin_on_each_atom": {"HSE06": 0.0, "DD-PBE0": 0.0, "r²SCAN": -0.001, "PBEsol": -0.001}, "isotropic_a_MHz": {"HSE06": 0.02, "DD-PBE0": 0.02, "r²SCAN": 0.03, "PBEsol": -0.05}, "axial_b_MHz": {"HSE06": 2.48, "DD-PBE0": 2.48, "r²SCAN": 2.09, "PBEsol": 1.43}, "principal_values_in_HSE06_MHz": [4.98, -2.79, -2.12], "axis_of_b_in_HSE06": "0.50 0.50 0.70"}, {"nucleus": "¹⁷O", "count": 1, "role": "the one with the most spin in HSE06", "place_Å": "-1.19 -1.19 -1.78", "neighbours": "2 Ge at 1.91 to 1.92 Å", "spin_on_each_atom": {"HSE06": 0.892, "DD-PBE0": 0.893, "r²SCAN": 0.778, "PBEsol": 0.561}, "spin_in_its_sphere_in_HSE06": {"s": 0.013, "p": 0.715}, "isotropic_a_MHz": {"HSE06": -51.3, "DD-PBE0": -51.4, "r²SCAN": -93.8, "PBEsol": -20.1}, "core's_part_of_a_in_HSE06_MHz": 114, "axial_b_MHz": {"HSE06": -133, "DD-PBE0": -133, "r²SCAN": -117, "PBEsol": -82.4}, "principal_values_in_HSE06_MHz": [-317, 82.8, 79.9], "axis_of_b_in_HSE06": "-0.71 0.71 0.00", "quadrupole_coupling_eQVzz/h_MHz": {"HSE06": -13.4, "DD-PBE0": -13.4, "r²SCAN": -10.9, "PBEsol": -5.73}, "η_in_HSE06": 0.85}, {"nucleus": "¹⁷O", "count": 2, "place_Å": "-1.71 1.12 -0.30", "from_the_nearest_atom_with_the_most_spin_Å": 2.79, "neighbours": "2 Ge at 1.78 Å", "spin_on_each_atom": {"HSE06": 0.016, "DD-PBE0": 0.016, "r²SCAN": 0.035, "PBEsol": 0.054}, "spin_in_its_sphere_in_HSE06": {"s": 0.001, "p": 0.014}, "isotropic_a_MHz": {"HSE06": -6.12, "DD-PBE0": -6.1, "r²SCAN": -9.33, "PBEsol": -6.3}, "core's_part_of_a_in_HSE06_MHz": 2.25, "axial_b_MHz": {"HSE06": -3.06, "DD-PBE0": -3.03, "r²SCAN": -5.94, "PBEsol": -8.49}, "principal_values_in_HSE06_MHz": [-12.2, -3.11, -3.01], "axis_of_b_in_HSE06": "0.02 0.95 0.31", "quadrupole_coupling_eQVzz/h_MHz": {"HSE06": -6.75, "DD-PBE0": -6.75, "r²SCAN": -6.37, "PBEsol": -5.99}, "η_in_HSE06": 0.95}, {"nucleus": "¹⁷O", "count": 2, "place_Å": "-1.67 1.04 -3.14", "from_the_nearest_atom_with_the_most_spin_Å": 2.66, "neighbours": "3 Ge at 1.87 to 1.91 Å", "spin_on_each_atom": {"HSE06": 0.018, "DD-PBE0": 0.018, "r²SCAN": 0.024, "PBEsol": 0.029}, "spin_in_its_sphere_in_HSE06": {"s": 0.001, "p": 0.016}, "isotropic_a_MHz": {"HSE06": -4.04, "DD-PBE0": -4.03, "r²SCAN": -3.88, "PBEsol": -0.74}, "core's_part_of_a_in_HSE06_MHz": 2.72, "axial_b_MHz": {"HSE06": -3.77, "DD-PBE0": -3.76, "r²SCAN": -4.72, "PBEsol": -5.1}, "principal_values_in_HSE06_MHz": [-11.6, -0.41, -0.14], "axis_of_b_in_HSE06": "0.10 0.92 -0.39", "quadrupole_coupling_eQVzz/h_MHz": {"HSE06": 7.66, "DD-PBE0": 7.65, "r²SCAN": 7.33, "PBEsol": 7.11}, "η_in_HSE06": 0.15}, {"nucleus": "⁷³Ge", "count": 1, "place_Å": "-2.56 -2.54 -1.72", "from_the_nearest_atom_with_the_most_spin_Å": 1.92, "neighbours": "6 O at 1.86 to 1.92 Å", "spin_on_each_atom": {"HSE06": -0.008, "DD-PBE0": -0.008, "r²SCAN": -0.009, "PBEsol": -0.006}, "spin_in_its_sphere_in_HSE06": {"s": -0.004, "p": -0.008, "d": -0.001}, "isotropic_a_MHz": {"HSE06": 10.6, "DD-PBE0": 10.4, "r²SCAN": 10.6, "PBEsol": 10.7}, "axial_b_MHz": {"HSE06": 0.27, "DD-PBE0": 0.27, "r²SCAN": 0.29, "PBEsol": 0.19}, "principal_values_in_HSE06_MHz": [11.1, 10.4, 10.2], "axis_of_b_in_HSE06": "0.70 0.70 -0.10", "quadrupole_coupling_eQVzz/h_MHz": {"HSE06": 14.3, "DD-PBE0": 14.4, "r²SCAN": 12.0, "PBEsol": 10.1}, "η_in_HSE06": 0.45}, {"nucleus": "⁷³Ge", "count": 1, "place_Å": "-0.22 -0.20 -3.09", "from_the_nearest_atom_with_the_most_spin_Å": 1.91, "neighbours": "6 O at 1.76 to 1.97 Å", "spin_on_each_atom": {"HSE06": -0.008, "DD-PBE0": -0.008, "r²SCAN": -0.009, "PBEsol": -0.007}, "spin_in_its_sphere_in_HSE06": {"s": -0.004, "p": -0.009, "d": -0.001}, "isotropic_a_MHz": {"HSE06": 10.3, "DD-PBE0": 10.2, "r²SCAN": 10.6, "PBEsol": 11.2}, "axial_b_MHz": {"HSE06": 0.34, "DD-PBE0": 0.34, "r²SCAN": 0.34, "PBEsol": 0.22}, "principal_values_in_HSE06_MHz": [11.0, 10.1, 9.81], "axis_of_b_in_HSE06": "0.64 0.64 -0.44", "quadrupole_coupling_eQVzz/h_MHz": {"HSE06": 30.8, "DD-PBE0": 30.8, "r²SCAN": 27.4, "PBEsol": 23.8}, "η_in_HSE06": 0.23}, {"nucleus": "⁷³Ge", "count": 1, "place_Å": "1.87 1.88 -1.75", "from_the_nearest_atom_with_the_most_spin_Å": 4.34, "neighbours": "6 O at 1.77 to 1.96 Å", "spin_on_each_atom": {"HSE06": -0.001, "DD-PBE0": -0.001, "r²SCAN": -0.001, "PBEsol": -0.001}, "isotropic_a_MHz": {"HSE06": 1.13, "DD-PBE0": 1.13, "r²SCAN": 1.52, "PBEsol": 1.82}, "axial_b_MHz": {"HSE06": 0.01, "DD-PBE0": 0.01, "r²SCAN": 0.01, "PBEsol": 0.01}, "principal_values_in_HSE06_MHz": [1.15, 1.13, 1.12], "quadrupole_coupling_eQVzz/h_MHz": {"HSE06": 20.4, "DD-PBE0": 20.4, "r²SCAN": 19.8, "PBEsol": 19.7}, "η_in_HSE06": 0.88}, {"nucleus": "⁷³Ge", "count": 2, "place_Å": "-2.49 1.92 -1.68", "from_the_nearest_atom_with_the_most_spin_Å": 3.37, "neighbours": "6 O at 1.78 to 1.95 Å", "spin_on_each_atom": {"HSE06": -0.001, "DD-PBE0": -0.001, "r²SCAN": -0.001, "PBEsol": -0.001}, "isotropic_a_MHz": {"HSE06": 0.86, "DD-PBE0": 0.84, "r²SCAN": 1.72, "PBEsol": 2.06}, "axial_b_MHz": {"HSE06": -0.08, "DD-PBE0": -0.08, "r²SCAN": -0.07, "PBEsol": -0.04}, "principal_values_in_HSE06_MHz": [0.96, 0.91, 0.7], "axis_of_b_in_HSE06": "-0.27 0.96 0.04", "quadrupole_coupling_eQVzz/h_MHz": {"HSE06": 44.7, "DD-PBE0": 44.7, "r²SCAN": 41.6, "PBEsol": 39.8}, "η_in_HSE06": 0.49}], "agreement_between_methods": {"about": "Each is against HSE06. The overlap is 1 − Σ|s − s′|/Σ(|s| + |s′|) over all atoms, and is 1 where their spins are the same. The counts and the mean are over the shells above that have a principal value of 5 MHz or more in HSE06, and the mean is of the changes' sizes, in the principal value whose axis lies nearest to that of HSE06's largest. DD-PBE0 has nearly HSE06's share of exact exchange in this host, so their agreement is little test.", "DD-PBE0": {"overlap_of_the_atoms'_spins": 1.0, "shells_with_the_same_sign_of_a": "5 of 5", "same_strongest_shell": true, "mean_change_in_the_largest_principal_value_percent": 1}, "r²SCAN": {"overlap_of_the_atoms'_spins": 0.88, "shells_with_the_same_sign_of_a": "5 of 5", "same_strongest_shell": true, "mean_change_in_the_largest_principal_value_percent": 19}, "PBEsol": {"overlap_of_the_atoms'_spins": 0.67, "shells_with_the_same_sign_of_a": "5 of 5", "same_strongest_shell": true, "mean_change_in_the_largest_principal_value_percent": 29}}, "host_crystal": {"space_group": "P4_2/mnm", "primitive_cell_Å": ["0.0000 0.0000 2.8701", "4.4116 0.0000 0.0000", "0.0000 4.4116 0.0000"], "supercell_matrix": [[3, 0, 2], [-3, 2, 0], [-3, 0, 2]], "nearest_image_Å": 12.3}, "run_times": ["a rough start in PBEsol or PBEsol+U, an HSE06 relaxation, and the couplings in HSE06 and then in the three other methods, in VASP (144 atoms): 6,913 s on 16 vCPUs (Intel Xeon)."]}